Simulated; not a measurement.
{"title": "Zn (adatom) + In (top layer) → Zn (top layer) + In (adatom), on InAs(110), with its path", "sort": "an adatom's exchange into the top layer", "process": "epitaxy on InAs from the vapour, or its doping, pretreatment or contamination", "equation": "Zn (adatom) + In (top layer) → Zn (top layer) + In (adatom)", "surface": "InAs(110): unreconstructed, and the face of cleavage rather than the usual one of growth. It is clean. Before the step it holds one adatom, in the lowest place that was found outside the top layer. The displaced atom ends wherever the lowest path that was found leaves it, which needn't be its own lowest place.", "series": [{"series": "an adatom's exchange into the top layer, as the dopant changes (its sublattice: cation sites; crystal: InAs; face: (110); cover: none)", "what_changes": "the dopant", "here": "Zn"}, {"series": "an adatom's exchange into the top layer, as the crystal changes (dopant: Zn; its sublattice: cation sites; face: (110); cover: none)", "what_changes": "the crystal", "here": "InAs"}], "method": {"slab": "The slab has 5 atomic layers, and was built at the bulk's r²SCAN+rVV10 lattice constants. Its lowest layer is held, as is the underside's ending of H. The top's reconstruction and cover were chosen, and weren't tested against others. For this record DFT relaxed all but the 24 held atoms of the slab's 73 (In₃₀ZnAs₃₀H₁₂), in a periodic cell of 12.90 by 12.17 Å at 90° (1.57 nm²) that is 22.5 Å high.", "dft": "Plane-wave PAW DFT in our DFT code, with a cutoff of 510 eV (around which the plane waves fade out), a 2×2 mesh of k-points shifted from Γ by 0.5 and 0.5 of a step, Gaussian smearing of 0.02 eV and a dipole correction. Structures were converged on r²SCAN+rVV10's own forces, to 0.03 eV/Å unless a doubt says otherwise, by our optimiser, in which a learned potential only chooses the next point. Each energy is then a single point with a search for lower electronic states, magnetic ones included. The values in HSE06-D3(BJ), rev-vdW-DF2 and RPBE are such single points on r²SCAN+rVV10's structures, and not those methods' own minima or saddles. RPBE has no dispersion term, so can put a state that dispersion binds, as it does a large adsorbed molecule, far too high.", "search": "Paths were searched with the potential PET-MAD (PET-MAD-S 1.6, learned from r²SCAN without spin), with D3(BJ) added. It relaxed 30 chains of images to 3 given ends, and found 30 paths, repeats included. 2 of the lowest paths were then tried in DFT. The record gives one that runs downhill from the gas if there is one, and otherwise the lowest, preferring those without side reactions. Each saddle has a negative curvature in DFT, and was followed down on both sides. A lower path, or another reaction altogether, may exist.", "zero_point_terms": "They are harmonic, from the vibrations of 6 atoms at and around the reacting bonds, with all the others held. Each is for r²SCAN+rVV10's own states, and needn't suit a method whose value is between others.", "warnings": "The optimiser's points go through the program's interface for dynamics, which can warn of a trajectory's energy whenever the search jumps to an unrelated structure. A real change of electronic state at a given structure shows against its single point, and is then listed as a doubt."}, "known_errors": ["This sort of step hasn't been checked against measurements. Where 17 of our saddles' energies from the gas were set against experiments, mostly for small molecules on silicon and metals, r²SCAN+rVV10 was off by 0.38 eV on average (70% of their mean size), and too low in 16. On the same structures the error was 0.30 eV (55%) in rev-vdW-DF2, 0.28 eV (51%) in RPBE.", "In 94 random steps of this kind, a second search with two to four times the tries found a path more than 0.1 eV lower, or one with no barrier, in 6, where barriers averaged 1.0 eV. Six slower ones hadn't ended, and neither search can find a mechanism that wasn't among its routes.", "On our structures, mostly of non-metals, VASP's single points repeated 133 of r²SCAN+rVV10's barriers to 0.008 eV on average (1% of their mean size), and 159 reaction energies to 0.012 eV (1%). A finer k-mesh moved such values by under 0.01 eV on average (under 1%), and by 0.17 eV at most.", "Energies are electronic ones, extrapolated to no smearing, with no zero-point, thermal or entropy terms and no spin–orbit coupling. They hold for this slab and coverage, and the slab's size wasn't varied for this case."], "reacting_bonds": {"site_and_mechanism": "the Zn adatom takes a top In atom's place, and pushes it out onto the surface"}, "outcome": "Two saddles were found on the path.", "values": [{"quantity": "barrier", "definition": "The energy of saddle 2 less that of the surface before the step. It's the path's largest rise from a minimum to a later saddle.", "eV": {"r²SCAN+rVV10": 0.94, "HSE06-D3(BJ)": 1.02, "rev-vdW-DF2": 0.88, "RPBE": 0.92}, "agreement": "The slab's 3 methods with dispersion span 0.14 eV, or 15% of r²SCAN+rVV10's value.", "zero_point_term_to_add_eV": {"r²SCAN+rVV10": -0.01}}, {"quantity": "reverse barrier", "definition": "The energy of saddle 2 less that of the path's end. It's the largest such rise on the way back from the path's end.", "eV": {"r²SCAN+rVV10": 1.27, "HSE06-D3(BJ)": 1.32, "rev-vdW-DF2": 1.23, "RPBE": 1.24}, "agreement": "The slab's 3 methods with dispersion span 0.09 eV, or 7% of r²SCAN+rVV10's value.", "zero_point_term_to_add_eV": {"r²SCAN+rVV10": -0.01}}, {"quantity": "reaction energy", "definition": "The energy of the path's end less that of the surface before the step. It's negative where the step releases energy. The product is the minimum in which this path ends, and may not be the lowest.", "eV": {"r²SCAN+rVV10": -0.33, "HSE06-D3(BJ)": -0.3, "rev-vdW-DF2": -0.35, "RPBE": -0.32}, "agreement": "The slab's 3 methods with dispersion agree on the sign, and span 0.05 eV, or 15% of r²SCAN+rVV10's value. RPBE, without dispersion, has the same sign as r²SCAN+rVV10.", "zero_point_term_to_add_eV": {"r²SCAN+rVV10": -0.01}}, {"quantity": "reaction energy to the lowest product found", "definition": "The same equation's energy, to the lowest product of this equation alone that DFT met in its search for paths, relaxed again. This case's series take this value. In it In8 is bonded to As5, As4 and In2; Zn73 is bonded to As20, As4 and As5.", "eV": {"r²SCAN+rVV10": -0.57, "HSE06-D3(BJ)": -0.52, "rev-vdW-DF2": -0.5, "RPBE": -0.48}, "agreement": "The slab's 3 methods with dispersion agree on the sign, and span 0.07 eV, or 12% of r²SCAN+rVV10's value. RPBE, without dispersion, has the same sign as r²SCAN+rVV10."}], "rate_constants": {"about": "log₁₀ of rates in s⁻¹ over one saddle at one site, by harmonic transition-state theory. Each takes its method's energies, and r²SCAN+rVV10's quantum vibrations of the atoms that the zero-point terms cover, with those under 50 cm⁻¹ raised to that. The spread is that of the methods with dispersion. It isn't the whole error, since tunnelling, other paths, anharmonic motion and the other atoms' entropy are left out. None is given where a barrier is too low for the theory, or from a molecule that the method binds by under 3kT. They haven't been checked against measurements, and aren't rates of growth or etching.", "tables": [{"of": "From the surface before the step over saddle 2.", "rates": [{"celsius": 400, "log10_per_second": {"r²SCAN+rVV10": 5.5, "HSE06-D3(BJ)": 5.0, "rev-vdW-DF2": 6.0, "RPBE": 5.7}, "spread_in_decades": 1.0}, {"celsius": 550, "log10_per_second": {"r²SCAN+rVV10": 6.8, "HSE06-D3(BJ)": 6.4, "rev-vdW-DF2": 7.2, "RPBE": 7.0}, "spread_in_decades": 0.8}, {"celsius": 700, "log10_per_second": {"r²SCAN+rVV10": 7.7, "HSE06-D3(BJ)": 7.3, "rev-vdW-DF2": 8.0, "RPBE": 7.8}, "spread_in_decades": 0.7}]}, {"of": "Backwards from the path's end over saddle 2.", "rates": [{"celsius": 400, "log10_per_second": {"r²SCAN+rVV10": 2.7, "HSE06-D3(BJ)": 2.4, "rev-vdW-DF2": 3.0, "RPBE": 3.0}, "spread_in_decades": 0.6}, {"celsius": 550, "log10_per_second": {"r²SCAN+rVV10": 4.5, "HSE06-D3(BJ)": 4.2, "rev-vdW-DF2": 4.7, "RPBE": 4.7}, "spread_in_decades": 0.5}, {"celsius": 700, "log10_per_second": {"r²SCAN+rVV10": 5.7, "HSE06-D3(BJ)": 5.4, "rev-vdW-DF2": 5.9, "RPBE": 5.8}, "spread_in_decades": 0.5}]}]}, "states": {"about": "All of these are r²SCAN+rVV10's, unless a key names another method. An atom's number is its place in the cell, and a bonded neighbour is any atom within about 1.3 times the sum of the covalent radii, which at a saddle can be a mere contact. Energies count from the surface before the step, with any arriving gas far away. An imaginary wavenumber is from DFT's curvature along a direction that the optimiser's model gave, so its size is a lower limit. A slab's gap and edges are those of the whole thin slab at its k-points, surface states and underside included, so they aren't the material's own. Those points omit Γ, so they can overstate even the slab's gap, and serve only to compare states. The dipole is the whole cell's, and is positive where its positive end is on top.", "in_order": [{"state": "the surface before the step", "is": "a minimum", "energy_eV": 0.0, "bonded_neighbours_Å": {"Zn73": "As10 2.55, In8 2.64", "In8": "Zn73 2.64, As5 2.67, As4 2.67, As20 2.68"}, "bader_charges_e": {"Zn73": 0.21, "In8": 0.65}, "gap_eV": {"r²SCAN+rVV10": 1.6, "HSE06-D3(BJ)": 1.89}, "band_edges_from_the_vacuum_eV": {"r²SCAN+rVV10": {"highest_filled": -5.16, "lowest_empty": -3.56}, "HSE06-D3(BJ)": {"highest_filled": -5.25, "lowest_empty": -3.35}}, "dipole_e_Å": 0.21}, {"state": "the path's start", "is": "a minimum", "energy_eV": 0.0}, {"state": "saddle 1", "is": "a saddle", "energy_eV": 0.03, "imaginary_wavenumber_per_cm": 21, "bonded_neighbours_Å": {"Zn73": "In8 2.67, As11 2.80, As10 2.86", "In8": "As4 2.66, As5 2.67, As20 2.67, Zn73 2.67"}, "bader_charges_e": {"Zn73": 0.23, "In8": 0.65}, "gap_eV": {"r²SCAN+rVV10": 1.45, "HSE06-D3(BJ)": 1.72}, "dipole_e_Å": 0.2, "other_bonds_since_the_reactants": "As11–Zn73 formed"}, {"state": "intermediate 1", "is": "a minimum", "energy_eV": 0.0, "other_bonds_since_the_reactants": "As11–Zn73 formed, and As10–Zn73 parted"}, {"state": "saddle 2", "is": "a saddle", "energy_eV": 0.94, "imaginary_wavenumber_per_cm": 57, "bonded_neighbours_Å": {"Zn73": "In8 2.51, As11 2.57, As5 2.80, As20 2.83", "In8": "Zn73 2.51, As4 2.61, As20 2.91, As5 2.99"}, "bader_charges_e": {"Zn73": 0.44, "In8": 0.47}, "gap_eV": {"r²SCAN+rVV10": 1.04, "HSE06-D3(BJ)": 1.33}, "dipole_e_Å": 0.15, "other_bonds_since_the_reactants": "As5–Zn73 and As11–Zn73 formed, and As10–Zn73 parted"}, {"state": "the path's end", "is": "a minimum", "energy_eV": -0.33, "bonded_neighbours_Å": {"Zn73": "As5 2.44, As4 2.44, As20 2.48", "In8": "As10 3.07, As11 3.08, As20 3.15"}, "bader_charges_e": {"Zn73": 0.46, "In8": 0.56}, "gap_eV": {"r²SCAN+rVV10": 1.62, "HSE06-D3(BJ)": 1.94}, "dipole_e_Å": 0.25, "other_bonds_since_the_reactants": "As4–Zn73, As5–Zn73, In8–As10, In8–As11 and As20–Zn73 formed, and As4–In8, As5–In8 and As10–Zn73 parted"}]}, "structures": {"about": "Positions in Å of the reacting groups and the atoms that hold them, with the vacuum along +z. The slab is periodic in its plane, so two bonded atoms may be printed a cell apart. The minima and saddles are r²SCAN+rVV10's.", "the path's start": "As4 2.15 4.28 16.32; As5 6.37 4.37 16.36; In8 4.23 5.92 16.00; As10 2.25 10.37 16.15; As11 6.46 10.28 16.26; As20 4.31 7.43 13.79; Zn73 3.47 8.28 16.93", "saddle 1": "As4 2.19 4.35 16.34; As5 6.41 4.35 16.34; In8 4.30 5.94 15.96; As10 2.26 10.29 16.22; As11 6.34 10.30 16.21; As20 4.30 7.42 13.75; Zn73 4.34 8.45 16.88", "saddle 2": "As4 2.01 4.21 16.38; As5 6.34 4.83 16.30; In8 3.69 6.21 16.48; As10 2.10 10.20 16.25; As11 6.41 10.07 16.09; As20 4.27 7.38 13.88; Zn73 5.79 7.58 16.26", "the path's end": "As4 2.27 4.37 16.27; As5 6.32 4.36 16.27; In8 4.29 8.23 16.98; As10 2.21 10.34 16.19; As11 6.39 10.34 16.18; As20 4.30 7.41 13.94; Zn73 4.30 5.50 15.52"}, "run_times": ["relaxations with the learned potential PET-MAD and D3(BJ), 6 runs (73 atoms): 24 to 89 s each on 8 vCPUs (AMD EPYC).", "r²SCAN+rVV10 relaxation in our DFT code, with the learned potential PET-MAD choosing the steps, 5 runs (73 atoms): 60 to 237 s each on 16 vCPUs (AMD EPYC, Intel Xeon).", "r²SCAN+rVV10 single point in our DFT code, with a search for lower electronic states, 15 runs (73 atoms): 95 to 212 s each on 16 vCPUs (AMD EPYC, Intel Xeon).", "search for the step's paths with the learned potential PET-MAD and D3(BJ), 2 runs (73 atoms): 2,541 to 3,583 s each on 16 vCPUs (AMD EPYC).", "r²SCAN+rVV10 search for saddles and their ends in our DFT code, with the learned potential PET-MAD choosing the steps, 2 runs (73 atoms): 7,293 to 7,327 s each on 16 vCPUs (AMD EPYC).", "rev-vdW-DF2 single point in our DFT code, with a search for lower electronic states, 2 runs (73 atoms): 63 to 169 s each on 16 vCPUs (AMD EPYC, Intel Xeon).", "RPBE single point in our DFT code, with a search for lower electronic states, 2 runs (73 atoms): 103 to 282 s each on 16 vCPUs (AMD EPYC, Intel Xeon).", "HSE06-D3(BJ) single point in our DFT code, with a search for lower electronic states (73 atoms): 21 s on one H200.", "rev-vdW-DF2 single points on 3 structures in our DFT code, with a search for lower electronic states (73 atoms): 223 s on 16 vCPUs (AMD EPYC).", "RPBE single points on 3 structures in our DFT code, with a search for lower electronic states (73 atoms): 188 s on 16 vCPUs (AMD EPYC).", "HSE06-D3(BJ) single points on 3 structures in our DFT code, with a search for lower electronic states (73 atoms): 66 s on one H200.", "r²SCAN+rVV10 force constants by finite differences in our DFT code, 8 runs (73 atoms): 420 to 833 s each on 16 vCPUs (AMD EPYC, Intel Xeon).", "rev-vdW-DF2 single points on 4 structures in our DFT code, with a search for lower electronic states (73 atoms): 1,016 s on 16 vCPUs (Intel Xeon).", "RPBE single points on 4 structures in our DFT code, with a search for lower electronic states (73 atoms): 912 s on 16 vCPUs (Intel Xeon).", "HSE06-D3(BJ) single points on 4 structures in our DFT code, with a search for lower electronic states (73 atoms): 92 s on one H100.", "HSE06-D3(BJ) single point in our DFT code, with a search for lower electronic states (73 atoms): 24 s on one H100.", "ωB97M-V single point in our DFT code, with a search for lower electronic states (73 atoms): 68 s on one H100."]}